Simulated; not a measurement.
{"formula": "Pb2NiPaS5", "space_group": "Cmc2_1", "property": "Bader charges", "method": {"name": "r²SCAN, with Bader's analysis of the density", "program": "our DFT code", "known_error": "In our tests on over 100 crystals, our DFT code's and VASP's mean charges of an element differed by 0.01 e in the median, and by about 0.3 e at most, in perchlorates, where our DFT code's match a calculation with all the electrons."}, "notes": ["Sites are numbered by element in the order of the structure's list, and are given only where an element's atoms differ by 0.05 e or more.", "A Bader charge is not an oxidation state: in a salt it's usually smaller, and in an alloy it also counts how the atoms share the space.", "Our own script averages the atoms' charges, and gives any maximum of the density on a bond between two like atoms of a non-metal or metalloid to those atoms.", "The values leave out spin–orbit coupling.", "The remaining notes are on the crystal's structure and ground state.", "Few compounds of Pa have been made, so a missing competing phase is likelier than usual.", "r²SCAN's large moments can open a gap in a chalcogenide or pnictide of Fe, Co or Ni that is really a metal, as FeSe is, though a real gap may also be over twice as wide.", "r²SCAN can choose the wrong magnetic order, or give one to a crystal that really has none."], "caution": "The crystal's structure or ground state is in some doubt; see the notes after the results.", "structure": {"cell": {"a": 4.022, "b": 17.026, "c": 12.48}, "sites": [["Pb", "4a", 0, 0.0877, 0], ["Pb", "4a", 0, 0.1165, 0.3308], ["Ni", "4a", 0, 0.4363, 0.2314], ["Pa", "4a", 0, 0.1945, 0.65], ["S", "4a", 0, 0.0379, 0.6519], ["S", "4a", 0, 0.2977, 0.009], ["S", "4a", 0, 0.3075, 0.289], ["S", "4a", 0, 0.3505, 0.6636], ["S", "4a", 0, 0.5, 0.8903]], "relaxed_in": "r²SCAN", "starting_structure": "a calculated one from the Alexandria database"}, "values": {"mean_charges_e": {"Pb": 1.12, "Ni": 0.54, "Pa": 2.27, "S": -1.01}, "charges_of_unlike_sites_e": {"S1": -0.97, "S2": -1.06, "S3": -1.02, "S4": -1.04, "S5": -0.96}, "mean_basin_volumes_Å3": {"Pb": 24.6, "Ni": 12.8, "Pa": 18.8, "S": 26.6}}, "ground_state": {"method": "r²SCAN", "program": "our DFT code", "energy_above_hull_meV_per_atom": 20, "magnetic_order": "antiferromagnetic"}, "notes_on_the_results": {"notes": ["The remaining notes are on the crystal's structure and ground state.", "The ground state's band edges weren't searched for again with spin–orbit coupling, so its gap with that may be too wide."]}, "run_times": {"this_property": ["Our DFT code, r²SCAN single point with Bader charges (36 atoms, 90 k-points, spin-polarised): 12 min on 16 vCPUs (Intel Xeon)."]}}